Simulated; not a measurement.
{"property": "binding of a point defect to a dislocation", "host": "GaP", "host_structure": "zinc-blende", "dislocation": "Lomer edge dislocation", "burgers_vector": "1/2⟨110⟩, 3.86 Å long", "line": "⟨110⟩", "glide_plane": "{001}", "core": "Ga core", "form": "5/7 ring (rings as seen along the line)", "defect": "S in place of P", "series": ["Substitutes for P, and its vacancy, at the Lomer edge dislocation (Ga core) in GaP, by defect", "S in place of P at the dislocations of GaP, by dislocation"], "definition": "The defect's energy in the perfect crystal less that at its best place found at the core, each over the same cell without it, so that a positive value means attraction. The defect is defined by the atoms added and removed, and may take any shape. The main value has the Fermi level at the middle of each method's own gap, and on each side the charge that HSE06 makes stable there, among those found. The cores' own bands keep their filling.", "cell": "A periodic cell of 560 atoms, 15.4 Å long along the line, has two straight dislocations of opposite sign. Each lies 19 Å from the nearest other, and the cell was strained to cancel its mean stress, except along the line. The two cores are chemically unlike, and can carry opposite charges, which shifts each one's electrostatic potential. One dislocation takes the defect.", "method": "Plane-wave PAW DFT in our DFT code, at 0 K, with no vibrations or spin–orbit coupling. Every run has a cutoff of 330 eV (the middle of its fade, and below the program's default for many elements) and Gaussian smearing of 0.01 eV. r²SCAN relaxed the structures, at its own lattice. The values in HSE06 and a dielectric-dependent r²SCAN hybrid (10.7% exact exchange, which is 1/ε∞ in r²SCAN) are single points on those. Each supercell's energy follows our DFT code's search for lower electronic states, magnetic ones included. The reference is a perfect supercell of 576 atoms with the same length along the line. Forces are under 0.02 eV/Å, at the k-point (¼, ¼, ¼). Charged cells have Kumagai and Oba's correction, with r²SCAN's static permittivity (a mean of 11.4), and the two cells are aligned by the potential at the atoms farthest from the cores. A charge counts only where our own test finds its carriers bound to the defect, and not spread through the cell or along a core. A carrier that only a hybrid's own relaxation would trap is missed.", "search": "At the core the learned potential PET-MAD made 54 relaxations, from unlike sites and from random leaps. At each charge of the main search another learned potential relaxed 33 starts. DFT relaxed 12 structures: the lowest of those and some sites picked for their strain or bonding, and at other charges its own lowest and some with a bond opened. The perfect crystal was searched likewise, with 4 in DFT.", "known_errors": "This kind of calculation missed its small check against measurements. In Si, r²SCAN binds neutral O 44% and neutral B 90% more strongly than measured, and neutral Au 53% more weakly, though measurements average over sites. A weaker check of sites, mostly against images of nitride alloys, passed with 9 of 10: in eight cases in GaN, AlN and diamond (four from one experiment) r²SCAN puts the solute on the observed side of the core, as its size alone would, and in GaN it picks the dislocation that gathers more Al, but not the one that gathers more Mg. Binding energies in other hosts, and the charge levels, are unchecked. In 15 repeats, a cell with 1.8 times the atoms changed r²SCAN's binding by 0.025 eV (3%) on average, and by up to 0.08 eV (20%) for a charged dopant in GaAs. In 5, a longer line changed it by 0.016 eV (1%) on average. In 29 random cases, two searches from different seeds, one twice as wide and neither with exchanges of atoms, gave main values within 0.05 eV in 25. For a vacancy and an interstitial in SiC they differed by 0.6 and 0.7 eV (19 and 66%). In 6 cases the energy at some charge differed by over 0.1 eV, so the other charges and the levels are less sure. On 67 bindings in 14 semiconductors, r²SCAN in VASP differed by 0.024 eV (2%) on average, and at most by 0.18 eV (43%), for Cu in InP. That leaves out five in which VASP ended in another spin state, and those in which it gave no value. In 58 tests of r²SCAN, PBEsol and RPBE on small cells, these settings gave forces within 0.5% of those at 600 eV with the default cores.", "doubts": ["A charged defect's binding here includes the electrostatic potential of a charged line, which depends on the distance to the other core, and in a real crystal on its screening.", "Some of these results are doubtful; see the notes after them."], "charge": {"at_the_core": 1, "in_the_perfect_crystal": 1}, "binding_energy_eV": {"r²SCAN": 0.98, "HSE06": 1.0, "dielectric-dependent r²SCAN hybrid": 1.01}, "agreement": "All find attraction. They span 0.03 eV, or 3% of their mean size.", "by_charge": {"+1": {"r²SCAN at the core": "4 Ga at 2.32–2.46 Å, 0.0 μB", "r²SCAN in the perfect crystal": "4 Ga at 2.45 Å, 0.0 μB", "binding_eV": {"r²SCAN": 0.98, "HSE06": 1.0}}, "0": {"r²SCAN at the core": "leaves electrons in a band", "r²SCAN in the perfect crystal": "leaves electrons in a band"}, "−1": {"r²SCAN at the core": "leaves electrons in a band", "r²SCAN in the perfect crystal": "leaves electrons in a band"}}, "charge_levels": {"about": "Transitions between the charges that count, in eV above the perfect crystal's valence edge, so with no shallow, hydrogen-like ones. HSE06 has only the charges that r²SCAN makes stable in or near its gap, at the core or in the crystal. The core's are given only within the window in which the clean core stays neutral, as judged by the clean array's bands and by opening a bond to trap two carriers.", "r²SCAN": {"crystal's_gap": 1.85, "in_the_perfect_crystal": "none found", "window": [0.34, 1.14], "at_the_core": "none found", "binding_eV_with_the_Fermi_level_at_the_window's_ends": [0.98, 0.98]}, "HSE06": {"crystal's_gap": 2.23, "in_the_perfect_crystal": "none found", "window": [0.5, 1.59], "at_the_core": "none found", "binding_eV_with_the_Fermi_level_at_the_window's_ends": [1.0, 1.0]}}, "by_place": {"about": "r²SCAN's binding at each unlike place that it relaxed, with the charge +1 there and in the perfect crystal. ", "columns": ["x from the core's middle (Å)", "y", "the clean site's volume (% over the crystal's)", "nearest atoms", "binding (eV)"], "rows": [[1.8, -3.0, -6.3, "4 Ga at 2.32–2.46 Å", 0.98], [0.0, -5.7, -7.2, "4 Ga at 2.35–2.40 Å", 0.6], [2.8, 0.0, 2.2, "4 Ga at 2.37–2.85 Å", 0.4], [0.3, 2.6, 24.3, "3 Ga at 2.41–2.57 Å", 0.31], [-4.2, 2.8, 4.7, "4 Ga at 2.43–2.74 Å", 0.15], [9.5, -8.2, -0.1, "4 Ga at 2.41–2.47 Å", 0.02, "between the dislocations"]]}, "structures_in_r²SCAN": {"about": "Of the main states. Atoms are given in Å from the guest, with z along the line, and at the core y normal to {001}. The crystal's nearest neighbours are 2.36 Å apart. A Löwdin charge depends on its basis, and suits only a comparison of the two places.", "clean_core": {"period_ang": 3.86, "in_7.71_ang_of_line": {"rings_of_3_4_5_or_7_atoms": {"5": 4, "7": 4}, "atoms_without_their_four_usual_neighbours": {"Ga bonded to 1 Ga and 3 P": 4}}, "shortest_and_longest_bonds_ang": {"Ga–P": [2.27, 2.62], "Ga–Ga": [2.42, 2.42]}, "least_and_greatest_bond_angle_deg": [99, 133]}, "at_the_core": {"ang_from_the_core's_middle": 3.5, "side": "the extra half-plane's (compressed)", "clean_site's_Voronoi_volume_percent_over_the_crystal's": -6.3, "clean_site's_neighbours": {"Ga": 4}, "electron's_potential_energy_at_the_clean_site_over_the_far_atoms'_eV": 0.99, "nearest_atoms": "4 Ga at 2.32–2.46 Å", "ang_off_its_site": 0.02, "host_atoms_that_moved_over_0.3_bonds": 0, "Lowdin_charge_e": -0.07, "moment_added_to_the_cell_muB": 0.0, "charge_correction_eV": 0.07, "atoms": ["S 0.00 0.00 0.00", "Ga -1.79 -1.48 0.00", "Ga 1.92 -1.31 0.00", "Ga -0.58 1.31 2.00", "Ga -0.58 1.31 -2.00", "P -3.50 0.01 0.00", "P 3.51 0.32 0.00", "P 1.04 2.95 -1.91", "P 1.04 2.95 1.91", "P -1.73 -2.71 1.94", "P -1.73 -2.71 -1.94", "Ga -3.00 1.24 1.93", "Ga -3.00 1.24 -1.93", "P 1.98 -2.58 1.94", "P 1.98 -2.58 -1.94", "P 0.01 0.01 -3.86", "P 0.01 0.01 3.86", "Ga 3.14 1.65 1.94", "Ga 3.14 1.65 -1.94"]}, "in_the_perfect_crystal": {"nearest_atoms": "4 Ga at 2.45 Å", "ang_off_its_site": 0.0, "host_atoms_that_moved_over_0.3_bonds": 0, "Lowdin_charge_e": -0.1, "moment_added_to_the_cell_muB": 0.0, "charge_correction_eV": 0.07, "atoms": ["S 0.00 0.00 0.00", "Ga 2.31 0.82 0.00", "Ga -1.16 0.82 2.00", "Ga -1.16 0.82 -2.00", "Ga 0.00 -2.45 0.00", "P -1.11 3.16 -1.92", "P -3.35 -0.01 -1.92", "P -1.11 3.16 1.92", "P -3.35 -0.01 1.92", "P 3.33 -0.01 1.94", "P 2.22 3.16 0.00", "P 1.12 -3.14 1.94", "P 3.33 -0.01 -1.94", "P -2.24 -3.14 0.00", "P 1.12 -3.14 -1.94", "P 0.01 -0.01 -3.86", "P 0.01 -0.01 3.86"]}}, "notes_on_the_results": {"doubts": ["So whatever happens over about 5 Å from a core may owe more to the cell than to a lone dislocation."]}, "run_times": ["r²SCAN relaxation of the host alone in the dipole's cell, with a search for lower electronic states, in our DFT code (560 atoms): 37 s on one H200.", "a search of a defect's sites and shapes, with the learned potential PET-MAD, 2 runs (560 to 576 atoms): 160 to 235 s each on 16 vCPUs (AMD EPYC, Intel Xeon).", "r²SCAN relaxation of the defect in the dipole's cell, with a search for lower electronic states, in our DFT code, 12 runs (560 atoms): 39 to 65 s each on one H100.", "relaxations with a learned potential, and not DFT, 6 runs (560 to 576 atoms): 4 to 8 s each on one shared H100.", "HSE06 single point of the defect in the dipole's cell, with a search for lower electronic states, in our DFT code (560 atoms): 86 s on one H100.", "HSE06 single point of the host alone in the dipole's cell, with a search for lower electronic states, in our DFT code (560 atoms): 84 s on one H200.", "r²SCAN relaxation of carriers that the clean core traps, in the dipole's cell, with a search for lower electronic states, in our DFT code (560 atoms): 41 s on one H200.", "HSE06 single point of carriers that the clean core traps, in the dipole's cell, with a search for lower electronic states, in our DFT code (560 atoms): 81 s on one H100.", "r²SCAN relaxation of carriers that the clean core traps, in the dipole's cell, with a search for lower electronic states, in our DFT code (560 atoms): 63 s on one H100.", "dielectric-dependent r²SCAN hybrid single point of the defect in the dipole's cell, with a search for lower electronic states, in our DFT code (560 atoms): 112 s on one H100.", "dielectric-dependent r²SCAN hybrid single point of the host alone in the dipole's cell, with a search for lower electronic states, in our DFT code (560 atoms): 104 s on one H200.", "r²SCAN relaxation of the host alone in the perfect supercell, with a search for lower electronic states, in our DFT code (576 atoms): 35 s on one H200.", "r²SCAN relaxation of the defect in the perfect supercell, with a search for lower electronic states, in our DFT code, 4 runs (576 atoms): 41 to 112 s each on one H100.", "HSE06 single point of the defect in the perfect supercell, with a search for lower electronic states, in our DFT code (576 atoms): 90 s on one H100.", "HSE06 single point of the host alone in the perfect supercell, with a search for lower electronic states, in our DFT code (576 atoms): 79 s on one H200.", "dielectric-dependent r²SCAN hybrid single point of the defect in the perfect supercell, with a search for lower electronic states, in our DFT code (576 atoms): 124 s on one H100.", "dielectric-dependent r²SCAN hybrid single point of the host alone in the perfect supercell, with a search for lower electronic states, in our DFT code (576 atoms): 112 s on one H200."]}